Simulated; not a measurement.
{"formula": "PbMnCl6", "space_group": "C2/c", "property": "effective masses", "method": {"name": "r²SCAN+U+rVV10 without spin–orbit coupling or phonons, as the bare bands' conductivity masses, averaged over each edge's carriers at 300 K", "program": "The DFT code and BoltzTraP2 26.3.1"}, "notes": ["A carrier's mass is the harmonic mean over directions.", "The distance to the next band is the least at one k-point, among the states within 0.1 eV of the edge.", "A density-of-states mass is that of one band with both spins which would hold as many carriers.", "The moments are held in their order, which a real crystal may have lost at 300 K. Another order, even of nearly the same energy, can halve or double a heavy mass.", "These masses can depend strongly on the U, and with the same U two codes differed by a quarter in one of our tests. Real carriers in such a crystal may hop as small polarons, which are left out.", "Coordinates of k are in the reciprocal axes of the conventional cell.", "The remaining notes are on the crystal's structure and ground state.", "In our tests on five chlorides and bromides, the gap in r²SCAN with a U was up to 1.5 eV too narrow.", "r²SCAN+U+rVV10 can choose the wrong magnetic order, or give one to a crystal that really has none."], "caution": "Some of these results are doubtful; see the notes after them.", "values": {"electron_mass_mₑ": 2.0, "electron_masses_by_direction_mₑ": {"along b": 1.4, "at 3° from the normal to the ab plane": 1.9, "at 3° from a": 4.3}, "electron_density_of_states_mass_mₑ": 1.4, "effective_density_of_conduction_states_at_300_K_per_cm3": 4e+19, "conduction_bottom_at": "zone-boundary point k = (1, 0, 0)", "distance_to_the_next_conduction_band_of_its_spin_eV": 0.04, "distance_to_the_conduction_bottom_of_the_other_spin_eV": 1.7, "hole_mass_mₑ": 3.9, "hole_masses_by_direction_mₑ": {"at 10° from [101]": 2.4, "along b": 5.6, "at 15° from [10−1]": 6.0}, "hole_density_of_states_mass_mₑ": 3.6, "effective_density_of_valence_states_at_300_K_per_cm3": 1.7e+20, "valence_top_at": "near k = (0.28, 0, −0.36)", "distance_to_the_next_valence_band_of_its_spin_eV": 0.0, "distance_to_the_valence_top_of_the_other_spin_eV": 0.05}, "structure": {"cell": {"a": 9.277, "b": 8.373, "c": 10.065, "beta": 92.57}, "sites": [["Pb", "4e", 0, 0.5499, 0.25], ["Mn", "4c", 0.25, 0.25, 0], ["Cl", "8f", 0.0201, 0.1837, 0.9296], ["Cl", "8f", 0.188, 0.5141, 0.0031], ["Cl", "8f", 0.1933, 0.2196, 0.2175]], "relaxed_in": "r²SCAN+U+rVV10 (U = 1.7 eV on Mn)", "starting_structure": "a guess, made by putting other elements into another crystal's structure, and relaxing or resizing it with learned potentials"}, "ground_state": {"method": "r²SCAN+U+rVV10", "program": "dft", "energy_above_hull_meV_per_atom": 15, "magnetic_order": "ferromagnetic"}, "notes_on_the_results": {"notes": ["The gap of these bands, 1.13 eV, is well under HSE06's, 1.94, but HSE06 can overstate the gaps of such compounds, so either may be the nearer."], "on_the_method": {"known_error": "We have no test on magnets or on bands as narrow as its holes', whose masses depend strongly on the functional and the U, and whose real carriers often hop as small polarons."}}, "run_times": {"this_property": ["r²SCAN+U+rVV10 single point with band energies, 7 runs (16 atoms, 100 k-points, spin-polarised): from 15 s (bands at 19 k-points) to 43 s (bands at 290 k-points) on 16 vCPUs, summing to 3.7 min.", "BoltzTraP2, band interpolation and Boltzmann transport (16 atoms, 19 bands, 570 irreducible k-points): 39 s on 4 vCPUs (AMD EPYC).", "Together these used 61 vCPU-minutes."]}}